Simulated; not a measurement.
{"formula": "Mg4PdSb", "space_group": "C2/c", "property": "Mössbauer parameters", "of": {"nucleus": "121Sb"}, "method": {"name": "r²SCAN", "program": "dft", "known_error": "In our tests its isomer shifts missed 16 measured ones by 0.5 mm/s on average, and its quadrupole couplings missed 83 measured ones of various elements, three of them Sb's, by 10% in the median."}, "notes": ["The parameters are for atoms at rest. Velocities are for the γ ray of 37.13 keV. The coupling is eQVzz, for the ground level's tabulated quadrupole moment Q of −543 mb (Stone, IAEA, INDC(NDS)-0833, 2021).", "The isomer shift is against InSb, from the density at the nucleus by a straight line that is fitted to the measured shifts of 16 sites. In our tests that line put InSb itself at +0.47 mm/s, and not at zero. How well it ranks similar crystals hasn't been tested.", "Spin–orbit coupling is left out, which can move the gradients at and beside Sb. In our tests it moved some heavy elements' by next to nothing, and Bi's in Bi₂Se₃ by over half."], "structure": {"cell": {"a": 7.843, "b": 12.603, "c": 5.608, "beta": 104.18}, "sites": [["Mg", "8f", 0.1062, 0.1667, 0.0388], ["Mg", "8f", 0.2164, 0.4306, 0.3992], ["Pd", "4e", 0, 0.0015, 0.25], ["Sb", "4e", 0, 0.6391, 0.25]], "relaxed_in": "r²SCAN", "starting_structure": "a calculated one from the Alexandria database"}, "values": {"sites": {"Sb": {"isomer_shift_mm_per_s": -0.07, "quadrupole_coupling_mm_per_s": -3.65, "Vzz_1e21_V_per_m2": 8.31, "asymmetry": 0.74, "Vzz_axis": "at 56° to its shortest bond (to Mg)"}}}, "ground_state": {"method": "r²SCAN", "program": "dft", "energy_above_hull_meV_per_atom": 95, "magnetic_order": "none"}, "notes_on_the_results": {"notes": ["By Löwdin's projections, Sb's valence shell holds 1.87 s and 4.79 p electrons, of which the p orbital along the axis of Vzz holds 1.56 electrons, and the two across it 1.61 each on average. These counts move charge from anions to cations, so they compare only between sites with like neighbours, and to about 0.03 electron. In our tests an imbalance of under 0.2 electron followed the gradient poorly. In a few test crystals an s electron was worth about −19 mm/s of shift, and a p electron +1."]}, "run_times": {"this_property": ["r²SCAN single point with electric field gradients, 2 runs (12 atoms): 12 s (336 k-points) and 21 s (768 k-points) on 16 vCPUs (AMD EPYC).", "r²SCAN single point (12 atoms, 336 k-points): 17 s on 16 vCPUs (AMD EPYC).", "Together these used 13 vCPU-minutes."]}}